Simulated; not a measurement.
{"formula": "KVSbI6", "space_group": "P312", "property": "Mössbauer parameters", "of": {"nucleus": "121Sb"}, "method": {"name": "r²SCAN+rVV10", "program": "dft", "known_error": "In our tests its isomer shifts missed 16 measured ones by 0.5 mm/s on average, and its quadrupole couplings missed 83 measured ones of various elements, three of them Sb's, by 10% in the median."}, "notes": ["The parameters are for atoms at rest. Velocities are for the γ ray of 37.13 keV. They are calculated without the U, on the structure and in the magnetic order that r²SCAN+U+rVV10 gave. The coupling is eQVzz, for the ground level's tabulated quadrupole moment Q of −543 mb (Stone, IAEA, INDC(NDS)-0833, 2021).", "The hyperfine field rests on the calculated magnetic order, leaves out its orbital and dipolar parts, and isn't given as a value. At Sb in Pd₂MnSb it was 15% too large (Phys. Rev. C 13, OSTI 7362589).", "The isomer shift is against InSb, from the density at the nucleus by a straight line that is fitted to the measured shifts of 16 sites. In our tests that line put InSb itself at +0.47 mm/s, and not at zero. How well it ranks similar crystals hasn't been tested.", "Spin–orbit coupling is left out, which can move the gradients at and beside Sb and I. In our tests it moved some heavy elements' by next to nothing, and Bi's in Bi₂Se₃ by over half.", "The gradients are those of the magnetic state, whose order, uneven filling of the orbitals or slight distortion can give a site a gradient or an asymmetry that the structure's symmetry forbids.", "The remaining notes are on the crystal's structure and ground state.", "In our tests on five chlorides and bromides, the gap in r²SCAN with a U was up to 1.5 eV too narrow.", "With spin–orbit coupling a gap in r²SCAN+U+rVV10 is usually too narrow, so it needn't be nearer the real one than the gap without.", "r²SCAN+U+rVV10 can choose the wrong magnetic order, or give one to a crystal that really has none."], "caution": "The crystal's structure or ground state is in some doubt; see the notes after the results.", "values": {"sites": {"Sb": {"isomer_shift_mm_per_s": -8.5, "quadrupole_coupling_mm_per_s": -0.72, "Vzz_1e21_V_per_m2": 1.64, "asymmetry": 0.15, "Vzz_axis": "along c", "contact_hyperfine_field_T": null}}}, "structure": {"cell": {"a": 7.578, "c": 7.412}, "sites": [["K", "1a", 0, 0, 0], ["V", "1d", "1/3", "2/3", 0.5], ["Sb", "1f", "2/3", "1/3", 0.5], ["I", "6l", 0.0162, 0.3747, 0.7288]], "relaxed_in": "r²SCAN+U+rVV10 (U = 1 eV on V)", "starting_structure": "a calculated one from the Alexandria database"}, "ground_state": {"method": "r²SCAN+U+rVV10", "program": "dft", "energy_above_hull_meV_per_atom": 43, "magnetic_order": "antiferromagnetic"}, "notes_on_the_results": {"notes": ["At Sb the calculation gives a contact hyperfine field of size 1.3 T.", "By Löwdin's projections, Sb's valence shell holds 1.98 s and 2.40 p electrons, of which the p orbital along the axis of Vzz holds 0.79 electrons, and the two across it 0.80 each on average. These counts move charge from anions to cations, so they compare only between sites with like neighbours, and to about 0.03 electron. In our tests an imbalance of under 0.2 electron followed the gradient poorly. In a few test crystals an s electron was worth about −19 mm/s of shift, and a p electron +1.", "The remaining notes are on the crystal's structure and ground state.", "The spins lie 7.4 Å or more apart and hardly couple, so they would be paramagnetic at all but the lowest temperatures.", "The ground state's band edges weren't searched for again with spin–orbit coupling, so its gap with that may be too wide."]}, "run_times": {"this_property": ["r²SCAN+rVV10 single point, 2 runs (18 atoms, spin-polarised): 18 s (18 k-points) and 26 s (60 k-points) on 16 vCPUs (Intel Xeon).", "r²SCAN+rVV10 single point with electric field gradients (18 atoms, 60 k-points, spin-polarised): 83 s on 16 vCPUs (Intel Xeon).", "r²SCAN+rVV10 single point (18 atoms, 60 k-points, spin-polarised): 2.6 min on 16 vCPUs (Intel Xeon).", "Together these used 76 vCPU-minutes."]}}